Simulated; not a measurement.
{"formula": "Fr4K2BiSb", "space_group": "P-6m2", "property": "band gap", "method": {"name": "HSE06, without phonons or spin–orbit coupling, but for the values that name the coupling", "program": "dft", "known_error": "In our tests on 27 semiconductors to which it gave under 1 eV, HSE06 missed the measured gap by 0.2 eV on average."}, "notes": ["The change that spin–orbit coupling makes to the gap is from HSE06 made self-consistent with it.", "In our tests on 16 gaps under 4 eV, HSE06 with the coupling was 0.2 eV narrower than measured on average, and it can be 1 eV narrower in an ionic crystal.", "The remaining notes are on the crystal's structure and ground state.", "Nearly all the compounds of Fr from which the hull is built are copies of like elements' compounds, so a missing competing phase is likelier than usual."], "caution": "Some of these results are doubtful; see the notes after them.", "structure": {"cell": {"a": 6.267, "c": 12.349}, "sites": [["Fr", "2g", 0, 0, 0.3365], ["Fr", "2h", "1/3", "2/3", 0.1672], ["K", "1e", "2/3", "1/3", 0], ["K", "1f", "2/3", "1/3", 0.5], ["Bi", "1a", 0, 0, 0], ["Sb", "1d", "1/3", "2/3", 0.5]], "relaxed_in": "r²SCAN+rVV10", "starting_structure": "a guess, made by putting other elements into another crystal's structure, with its cell estimated from like compounds, by learned potentials and a fit to DFT's volumes"}, "values": {"band_gap_eV": 0.31, "gap_type": "indirect", "valence_top_at": "M", "conduction_bottom_at": "Γ", "least_direct_gap_eV": 0.47, "least_direct_gap_at": "Γ", "band_gap_with_spin_orbit_eV": 0.0}, "ground_state": {"method": "r²SCAN+rVV10", "program": "dft", "energy_above_hull_meV_per_atom": 8, "band_gap_eV": 0.12, "band_gap_with_spin_orbit_eV": 0.0, "magnetic_order": "none"}, "notes_on_the_results": {"notes": ["With the coupling, any gap is under 0.05 eV.", "The remaining notes are on the crystal's structure and ground state.", "Spin–orbit coupling takes the ground state's density of states at the Fermi level from 0.00 to 0.53 per eV per atom."]}, "run_times": {"this_property": ["HSE06 single point with band energies, 4 runs (8 atoms): from 19 s (32 k-points, bands at 2 k-points) to 55 s (48 k-points, bands at 3 k-points) on 32 vCPUs (Intel Xeon), summing to 2.3 min.", "HSE06 single point with band energies, 2 runs (8 atoms, 18 k-points): 16 s (bands at 2 k-points) and 48 s (bands at 3 k-points) on 16 vCPUs (Intel Xeon).", "HSE06+SOC single point (8 atoms, 32 k-points): 56 min on 32 vCPUs (Intel Xeon).", "Together these used 32 vCPU-hours."]}}